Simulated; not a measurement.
{"formula": "SrCu3Ru4O12", "space_group": "Im-3", "property": "surface energy and work function", "of": {"face": "(1 1 0)", "terminations": ["2 O, with O at 0.20 Å beneath it as cut", "2 O, with Cu2Ru2O2 at 0.99 Å beneath it as cut"]}, "method": {"name": "r²SCAN on a slab", "program": "dft", "known_error": "In our r²SCAN tests on four faces of Fe and Ni, work functions were 0.25 to 1.0 eV too low, and Fe's mean surface energy matched measurement; other magnets' are untested."}, "notes": ["Those differ slightly, which adds to the error of any difference between the runs, and can by itself fail a check.", "The slab was started in the crystal's magnetic order, and no other was tried at the face.", "The surface stress is rough: in our test on one face of a metal, it went from 0.8 to 1.9 N/m with the mesh and the thickness.", "The moments are sizes, for each element's outermost atoms, however deep those lie. Each is within a sphere whose radius is about 0.4 of its atom's shortest bond, so a change in that bond at the face changes the value by that alone.", "The cut breaks 10.2 Ru–O (2.00 Å), 7.7 Sr–O (2.66 Å) and 2.6 Cu–O (1.92 Å) bonds per nm², for the two new faces together.", "The slab's two sides differ, so its energy and stress are their means, and any pair of numbers is in the order of the terminations.", "The slab is bare and stoichiometric. A learned potential (PET-OMat) chose its cut and starting positions, from which r²SCAN relaxed it, with its middle held. A reconstruction may have been missed, and no other thickness was tried.", "The remaining notes are on the crystal's structure and ground state.", "Without a U, r²SCAN can turn an insulating oxide or halide with moments into a metal.", "r²SCAN can give a metal moments that are too large, or that the real one lacks, and can choose the wrong order."], "caution": "The crystal's structure or ground state is in some doubt; see the notes after the results.", "structure": {"cell": {"a": 7.443}, "sites": [["Sr", "2a", 0, 0, 0], ["Cu", "6b", 0, 0.5, 0.5], ["Ru", "8c", 0.25, 0.25, 0.25], ["O", "24g", 0, 0.1751, 0.3113]], "relaxed_in": "r²SCAN", "starting_structure": "a calculated one from the Materials Project", "slab": {"atoms": 40, "thickness_A": 10.5, "surface_cell": {"a": 6.45, "b": 6.45, "gamma": 109.5}}}, "values": {"mean_surface_energy_J_per_m2": 1.48, "work_function_eV": [4.64, 5.16], "mean_tensile_surface_stress_averaged_over_directions_N_per_m": 1.1, "outer_atoms_move_out_from_slab_middle_A": [{"O": -0.01}, {"O": -0.11}], "moment_within_spheres_of_topmost_atoms_μB": [{"Ru": 0.9, "Cu": 0.39}, {"Ru": 0.89, "Cu": 0.37}], "their_moment_within_spheres_in_the_crystal_μB": [{"Ru": 0.94, "Cu": 0.41}, {"Ru": 0.94, "Cu": 0.41}]}, "ground_state": {"method": "r²SCAN", "program": "dft", "energy_above_hull_meV_per_atom": 0, "magnetic_order": "ferrimagnetic"}, "notes_on_the_results": {"notes": ["Another cut of this face gives 1.6 J/m², as the mean of its two sides.", "The remaining notes are on the crystal's structure and ground state.", "The ground state leaves out spin–orbit coupling, which is strong on Ru, and can change or remove the moments, and with them the order and any gap."]}, "run_times": {"this_property": ["The learned potential PET-OMat, first guess at the structure, which DFT may not use (20 atoms): 11 s on 4 vCPUs (AMD EPYC).", "The learned potential PET-OMat, screening and relaxations of candidate slabs, 4 runs: from 75 s (at most 96 atoms, 1 face) to 3.4 min (at most 137 atoms, 5 faces) on 16 vCPUs, summing to 7.8 min.", "r²SCAN relaxation in a fixed cell (60 atoms, 25 k-points, spin-polarised, cell with vacuum, 7 steps): 8.4 min on 16 vCPUs (AMD EPYC).", "r²SCAN single point (60 atoms, 64 k-points, spin-polarised, cell with vacuum): 45 s on one H100 GPU.", "r²SCAN single point (20 atoms, 1,152 k-points, spin-polarised): 2.2 min on 16 vCPUs (AMD EPYC).", "r²SCAN single point, 2 runs (20 atoms, spin-polarised): 8 s (1,053 k-points) and 12 s (1,188 k-points) on one H100 GPU.", "r²SCAN relaxation in a fixed cell, 3 runs (spin-polarised, cell with vacuum): from 2.0 min (40 atoms, 36 k-points, 5 steps) to 13 min (80 atoms, 24 k-points, 9 steps) on 16 vCPUs (AMD EPYC), summing to 19 min.", "r²SCAN single point, 3 runs (spin-polarised, cell with vacuum): from 2.9 min (40 atoms, 81 k-points) to 10 min (80 atoms, 54 k-points) on 16 vCPUs (AMD EPYC), summing to 19 min.", "Together these used 15 vCPU-hours and 64 s of an H100.", "These runs were for 4 cuts of its faces together."]}}